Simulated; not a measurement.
{"formula": "CsEr2Ag3Te5", "space_group": "Cmcm", "property": "refractive index and optical absorption", "method": {"name": "r²SCAN+rVV10 by independent particles, moved to HSE06's gap, without excitons, local fields, phonons or spin–orbit coupling", "program": "our DFT code", "known_error": "We have no test with 4f electrons held in the core, and in our tests on 54 other crystals with direct gaps over 1.2 eV, it missed the refractive index measured below the gap by 3% on average."}, "notes": ["If p, d or f levels of Te form a band edge, spin–orbit coupling mixes them, which can brighten a weak or forbidden transition, though not one that parity forbids. The 4f electrons of Er are held in the core, so every transition from or to them is missing, and the real crystal can absorb light below these onsets.", "The onsets share the error of HSE06's gap. In our tests on 80 compounds of Cu or Ag, HSE06 missed the measured gap by 0.35 eV on average, and was usually too narrow.", "The remaining notes are on the crystal's structure and ground state.", "Er is calculated as trivalent, with its 4f electrons held in the core, so their moment and levels are left out. Its PAW file is pslibrary's, regenerated with an added f projector that was set by agreement with VASP.", "r²SCAN+rVV10 puts Cu's and Ag's filled d levels too high, so such a compound's gap is typically 0.6 to 1.1 eV too narrow, and can close.", "With spin–orbit coupling a gap in r²SCAN+rVV10 is usually too narrow, so it needn't be nearer the real one than the gap without.", "The ground state's values with spin–orbit coupling are our DFT code's without it, plus the changes that VASP finds in r²SCAN, since our DFT code can't add it with our PAW files that hold 4f electrons in the core."], "caution": "Some of these results are doubtful; see the notes after them.", "structure": {"cell": {"a": 4.497, "b": 16.239, "c": 18.397}, "sites": [["Cs", "4c", 0, 0.0558, 0.25], ["Ag", "4c", 0, 0.3403, 0.25], ["Ag", "8f", 0, 0.4194, 0.5355], ["Er", "8f", 0, 0.1935, 0.5947], ["Te", "4c", 0, 0.7425, 0.25], ["Te", "8f", 0, 0.1774, 0.0706], ["Te", "8f", 0, 0.4334, 0.1187]], "relaxed_in": "r²SCAN+rVV10", "starting_structure": "a measured one from the Crystallography Open Database"}, "values": {"refractive_index_at_long_wavelengths": 2.87, "electronic_permittivity": 8.24, "refractive_index_at_589_nm": 3.45, "refractive_index_at_589_nm_by_polarisation": {"along a": 3.42, "along b": 3.37, "along c": 3.58}, "birefringence_at_long_wavelengths": 0.143, "birefringence_at_589_nm": 0.21, "abbe_number": null, "onset_of_direct_absorption_at_1_per_μm_eV": 2.12, "onset_above_band_gap_eV": 0.45, "onset_of_direct_absorption_at_10_per_μm_eV": 2.57, "direct_absorption_at_589_nm_per_μm": 0.82, "efficiency_of_an_ideal_solar_cell_0.5_μm_thick_by_direct_absorption_percent": 16.5}, "ground_state": {"method": "r²SCAN+rVV10", "program": "our DFT code", "energy_above_hull_meV_per_atom": 0, "magnetic_order_without_4f_moments": "none"}, "notes_on_the_results": {"notes": ["Every transition is moved up by 0.38 eV, which makes the least direct gap 1.78 eV, as in HSE06. The band gap in HSE06 is 1.67 eV, and without phonons nothing is absorbed between the two.", "The transition across r²SCAN+rVV10's least direct gap, at Γ, is forbidden or nearly so: its Kane energy 2|p|²/m is under 0.01 eV. The first transition at that point whose mean Kane energy is 1 eV or more lies 0.41 eV higher.", "Direct absorption that is under 1 per μm, but can still matter in a thick piece, begins at the least direct gap of 1.78 eV.", "The polarisations' onsets lie close together: their spread, from where one reaches 1 per μm to where all do, is 0.06 eV.", "Up to 9 eV, the mean ε₂, smoothed by 0.1 eV, has a peak of 12 at 3.4 eV.", "Light of 589 nm lies above the direct gap, so the index there is the real part of a complex one, which we haven't tested and which can change fast with the wavelength. The mean index rises by 0.4683 from 656 to 486 nm, for an Abbe number of 5.3, which doesn't count, since the crystal absorbs at or near those wavelengths.", "Sunlight (AM1.5G) offers 23.4 mA/cm² above the band gap of 1.67 eV, of which a film 500 nm thick on a mirror, with no reflection at its front, absorbs 13.2 by direct transitions. With only the radiative loss of a perfect absorber with that gap, a film's efficiency would be 16.5%.", "Spin–orbit coupling, which is left out, narrows the least direct gap by an estimated 0.19 eV, and may move the onsets by as much. The absorption at 589 nm could then be much stronger.", "The remaining notes are on the crystal's structure and ground state.", "The ground state's band edges weren't searched for again with spin–orbit coupling, so its gap with that may be too wide."]}, "run_times": {"this_property": ["Our DFT code, HSE06 single point with band energies (22 atoms, 24 k-points, bands at 4 k-points): 6.6 min on 32 vCPUs (AMD EPYC).", "Our DFT code, r²SCAN+rVV10 single point with independent-particle optics (22 atoms, 40 k-points, 20-point k-mesh for the optics, 305 bands, k·p interpolation between the k-points): 2.0 min on 16 vCPUs (Intel Xeon).", "Our DFT code, r²SCAN+rVV10 single point with independent-particle optics (22 atoms, 40 k-points, 1 k-point for the optics, 55 empty bands): 46 s on 16 vCPUs (AMD EPYC).", "Together these used 4.3 vCPU-hours."]}}